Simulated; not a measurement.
{"formula": "La2PdN2", "space_group": "I4/mmm", "property": "elastic stiffness", "method": {"name": "r²SCAN, from the stresses under strains of about 1% with the atoms relaxed, at 0 K", "program": "dft", "known_error": "In our tests of r²SCAN on semiconductors and insulators without moments, the bulk modulus was typically 6% from the measured one (167 crystals), and the shear modulus 4%, mostly too high (57). The strained cells have tetrahedra with Blöchl's correction."}, "notes": ["The constants are the independent ones, in Voigt's notation, with x along a and y in the plane of a and b.", "The first three moduli are a polycrystal's, as Hill's means of Reuss's and Voigt's bounds, and they give the sound speeds and the Debye temperature. The hydrostatic bulk modulus is a single crystal's, in the limit of zero pressure. The minimum conductivity is Cahill's estimate of what vibrations alone would carry in the same solid fully disordered, at high temperature, and isn't the crystal's.", "An elastically stable crystal can still have unstable vibrations."], "caution": "The crystal's structure or ground state is in some doubt; see the notes after the results.", "structure": {"cell": {"a": 3.729, "c": 12.872}, "sites": [["La", "4e", 0, 0, 0.3495], ["Pd", "2a", 0, 0, 0], ["N", "4e", 0, 0, 0.1652]], "relaxed_in": "r²SCAN", "starting_structure": "a calculated one from the Alexandria database"}, "values": {"bulk_modulus_GPa": 116, "shear_modulus_GPa": 52.4, "young_modulus_GPa": 137, "poisson_ratio": 0.3, "elastically_stable": true, "elastic_constants_GPa": {"C11": 200, "C12": 70.3, "C13": 65.5, "C33": 244, "C44": 34.6, "C66": 61.5}, "density_g_per_cm3": 7.65, "hydrostatic_bulk_modulus_GPa": 116, "bulk_modulus_bounds_GPa": [116, 116], "shear_modulus_bounds_GPa": [49.2, 55.6], "universal_anisotropy_index": 0.66, "bulk_over_shear_modulus": 2.21, "young_moduli_along_x_y_z_GPa": [167, 167, 212], "linear_compressibilities_along_x_y_z_per_TPa": [3.12, 3.12, 2.42], "longitudinal_sound_speed_km_per_s": 4.93, "transverse_sound_speed_km_per_s": 2.62, "mean_sound_speed_km_per_s": 2.93, "debye_temperature_K": 333, "minimum_lattice_thermal_conductivity_W_per_m_K": 0.83}, "ground_state": {"method": "r²SCAN", "program": "dft", "energy_above_hull_meV_per_atom": 0, "magnetic_order": "none"}, "notes_on_the_results": {"notes": ["The remaining notes are on the crystal's structure and ground state.", "In r²SCAN, a gap as narrow as this crystal's is often half the real one, or less."]}, "run_times": {"this_property": ["r²SCAN relaxation in a fixed cell for the elastic constants, 4 runs (5 atoms, 18×18×18 k-mesh): from 12 s (4 steps) to 59 s (5 steps) on 16 vCPUs, summing to 1.8 min."]}}